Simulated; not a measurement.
{"formula": "AgCd2GaSe4", "space_group": "Pm", "property": "phonon spectrum", "method": {"name": "harmonic phonons by finite displacements in r²SCAN+rVV10", "program": "Our DFT code for the forces and phonopy 4.13 for the interpolation, with our own scripts for the force constants and sums", "known_error": "In our tests of r²SCAN, 11 of 136 crystals with a measured structure had an imaginary mode, and in 7 crystals whose lowest mode was at 20i to 73i cm⁻¹, VASP's lay within 9 cm⁻¹ of it."}, "notes": ["The electrons are smeared by 0.15 eV, which weakens any anomaly that comes from the Fermi surface.", "The zone's boundary is listed only where a wave doubles the cell.", "The k-points can move a metal's low modes far: in our tests a denser mesh raised one by half in one metal, and made a large imaginary one real in another.", "A negative frequency is an imaginary one.", "Wavevectors q are in the reciprocal axes of the conventional cell.", "The remaining notes are on the crystal's structure and ground state.", "r²SCAN+rVV10 puts Cu's and Ag's filled d levels too high, so such a compound's gap is typically 0.6 to 1.1 eV too narrow, and can close."], "caution": "Some of these results are doubtful; see the notes after them.", "structure": {"cell": {"a": 6.955, "b": 4.15, "c": 7.418, "beta": 90.74}, "sites": [["Ag", "1a", 0, 0, 0], ["Cd", "1b", 0.0236, 0.5, 0.4978], ["Cd", "1b", 0.4805, 0.5, 0.8529], ["Ga", "1a", 0.4998, 0, 0.3322], ["Se", "1a", 0.1573, 0, 0.3217], ["Se", "1a", 0.6291, 0, 0.0341], ["Se", "1b", 0.1146, 0.5, 0.8296], ["Se", "1b", 0.6249, 0.5, 0.4947]], "relaxed_in": "r²SCAN+rVV10", "starting_structure": "a calculated one from the Materials Project"}, "values": {"has_imaginary_modes": null, "highest_frequency_cm-1": 265, "optical_frequencies_at_gamma_cm-1": [-22, 29, 30, 48, 52, 60, 104, 115, 125, 145, 158, 159, 170, 170, 172, 183, 184, 203, 222, 234, 258], "frequencies_at_zone_boundary_cm-1": {"q = (1/2, 0, 0)": [-17, 21, 22, 28, 31, 34, 44, 61, 84, 88, 113, 124, 153, 157, 160, 169, 169, 173, 183, 184, 204, 222, 238, 265], "q = (0, 0, 1/2)": [-17, 22, 32, 32, 33, 50, 53, 59, 72, 79, 115, 123, 146, 156, 159, 172, 176, 176, 179, 183, 201, 227, 241, 258], "q = (0, 1/2, 1/2)": [-13, 12, 36, 36, 42, 56, 58, 69, 113, 118, 128, 130, 140, 159, 172, 173, 179, 183, 194, 195, 208, 220, 221, 252], "q = (1/2, 0, 1/2)": [-12, 26, 32, 34, 39, 48, 56, 60, 90, 101, 104, 108, 153, 156, 160, 169, 175, 176, 178, 181, 202, 225, 248, 260], "q = (1/2, 1/2, 1/2)": [1, 15, 24, 27, 40, 49, 57, 65, 121, 124, 126, 130, 148, 159, 175, 176, 180, 183, 190, 191, 209, 217, 223, 257], "q = (1/2, 1/2, 0)": [17, 17, 31, 35, 40, 59, 59, 74, 118, 120, 123, 129, 147, 161, 173, 175, 181, 183, 187, 193, 206, 218, 225, 254], "q = (0, 1/2, 0)": [24, 26, 37, 37, 51, 60, 68, 70, 108, 112, 128, 129, 139, 156, 173, 174, 177, 185, 193, 195, 208, 221, 224, 250]}, "dispersion_cm-1": {"(ζ, 0, 0)": {"ζ = 0": [-22, 0, 0, 0, 29, 30, 48, 52, 60, 104, 115, 125, 145, 158, 159, 170, 170, 172, 183, 184, 203, 222, 234, 258], "ζ = 1/8*": [-21, 8, 8, 21, 29, 31, 46, 52, 60, 104, 114, 125, 146, 158, 159, 170, 171, 172, 183, 184, 203, 222, 234, 259], "ζ = 1/4*": [-20, 15, 15, 30, 30, 35, 44, 56, 61, 104, 113, 124, 149, 157, 159, 170, 170, 172, 183, 184, 203, 222, 236, 262], "ζ = 3/8*": [-18, 19, 20, 29, 31, 34, 44, 61, 70, 98, 113, 124, 152, 157, 160, 169, 169, 172, 183, 183, 204, 222, 237, 264], "ζ = 1/2": [-17, 21, 22, 28, 31, 34, 44, 61, 84, 88, 113, 124, 153, 157, 160, 169, 169, 173, 183, 184, 204, 222, 238, 265]}, "(0, ζ, 0)": {"ζ = 0": [-22, 0, 0, 0, 29, 30, 48, 52, 60, 104, 115, 125, 145, 158, 159, 170, 170, 172, 183, 184, 203, 222, 234, 258], "ζ = 1/8*": [-7, 6, 11, 26, 35, 38, 51, 51, 73, 105, 115, 125, 144, 160, 162, 168, 172, 175, 182, 186, 204, 222, 231, 257], "ζ = 1/4*": [-8, 21, 29, 36, 41, 49, 58, 62, 93, 111, 119, 124, 141, 161, 166, 171, 172, 182, 184, 189, 206, 223, 227, 254], "ζ = 3/8*": [12, 31, 33, 40, 48, 52, 67, 70, 103, 115, 126, 126, 139, 158, 170, 173, 176, 184, 190, 192, 207, 222, 224, 252], "ζ = 1/2": [24, 26, 37, 37, 51, 60, 68, 70, 108, 112, 128, 129, 139, 156, 173, 174, 177, 185, 193, 195, 208, 221, 224, 250]}, "(0, 0, ζ)": {"ζ = 0": [-22, 0, 0, 0, 29, 30, 48, 52, 60, 104, 115, 125, 145, 158, 159, 170, 170, 172, 183, 184, 203, 222, 234, 258], "ζ = 1/8*": [-21, 7, 8, 20, 29, 35, 48, 52, 60, 102, 114, 125, 145, 157, 159, 171, 171, 172, 183, 184, 203, 223, 235, 258], "ζ = 1/4*": [-19, 15, 16, 30, 37, 43, 48, 52, 60, 97, 114, 125, 146, 157, 159, 171, 172, 174, 182, 183, 202, 225, 238, 258], "ζ = 3/8*": [-18, 20, 24, 31, 39, 48, 51, 60, 61, 88, 115, 124, 146, 156, 159, 172, 174, 176, 180, 183, 202, 226, 240, 258], "ζ = 1/2": [-17, 22, 32, 32, 33, 50, 53, 59, 72, 79, 115, 123, 146, 156, 159, 172, 176, 176, 179, 183, 201, 227, 241, 258]}}, "density_of_states": {"bin_width_cm-1": 20, "percent_of_modes": [5, 11, 11, 5, 2, 8, 6, 6, 17, 10, 5, 7, 4, 1], "percent_imaginary": 1.7}, "mean_frequency_cm-1": null, "zero_point_energy_meV_per_atom": null, "vibrational_entropy_J_per_K_mol_atoms": null, "isochoric_heat_capacity_J_per_K_mol_atoms": null}, "ground_state": {"method": "r²SCAN+rVV10", "program": "our DFT code", "energy_above_hull_meV_per_atom": 80, "magnetic_order": "none"}, "notes_on_the_results": {"notes": ["The force constants are from frozen waves at 8 distinct wavevectors, on a superlattice that is at least 8 Å across. The softest waves were calculated again with more k-points. One more wave was calculated, where the interpolation was imaginary.", "It isn't settled whether any mode is imaginary. The lowest calculated mode is 22i cm⁻¹ at Γ. That mode's stiffness is within the calculation's noise of zero. It has 47% of its kinetic energy on Ag, 35% on Se and 17% on Cd, and moves the atoms mostly along b. Ag moves furthest.", "The sums over the modes don't count as values, since they need every mode to be real, which is in doubt. With every imaginary mode, which is 1.7% of all, taken as a real one of the same size, the sums over the zone give a mean frequency of 126 cm⁻¹, a zero-point energy of 23.5 meV per atom, and at 298 K an entropy of 44.9 and a heat capacity of 24.0 J/(K·mol of atoms). The lowest gap in the spectrum runs from 131 to 139 cm⁻¹.", "It's calculated as a metal, without LO–TO splitting, so if the real crystal has a gap, the top of each band of modes may be too low.", "The dispersion's lines are in the reciprocal axes of the conventional cell, and run from Γ up to the wave that doubles the primitive cell. A point with * is interpolated, which is least sure for the lowest branches, and can make a real mode imaginary. On a superlattice under 10 Å across, a low mode with * can be off by half or more, as one was in our test of HfVGe. Here the interpolation may well make the lowest modes too soft.", "The remaining notes are on the crystal's structure and ground state.", "Another structure of this formula, one from Alexandria in space group I-42m, lies 78 meV per atom below the crystal."]}, "run_times": {"this_property": ["Our DFT code, r²SCAN+rVV10 single point, 231 runs: from 16 s (8 atoms, 432 k-points) to 3.0 min (24 atoms, 144 k-points) on 16 vCPUs, summing to 4.7 h.", "phonopy, phonon spectrum and thermal properties from given force constants (8 atoms): 2 s on 4 vCPUs (AMD EPYC).", "phonopy, phonon density of states from given force constants (8 atoms): 2 s on 4 vCPUs (AMD EPYC).", "phonopy, phonon dispersion from given force constants (8 atoms): 2 s on 4 vCPUs (AMD EPYC).", "Together these used 75 vCPU-hours."]}}